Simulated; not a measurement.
{"formula": "C10H11NO8Zn", "space_group": "P2_1", "property": "band gap under pressure", "method": {"name": "r²SCAN+rVV10, from cells of slightly less and more volume with the shape and atoms relaxed, at 0 K", "program": "dft", "known_error": "In our tests of r²SCAN on nine mostly stiff crystals without moments, the gap's dE/d ln V was on average 1.0 eV from the measured one and its dE/dP 7 meV per GPa, though a soft crystal's error per GPa can be many times that."}, "notes": ["Its molecules, chains or layers are only weakly bound to one another, so the modulus, and any slope per GPa, is rough.", "The remaining notes are on the crystal's structure and ground state.", "The gap in r²SCAN+rVV10 is typically 20 to 30% too narrow, by our tests."], "structure": {"cell": {"a": 4.842, "b": 9.745, "c": 11.302, "beta": 95.07}, "sites": [["N", "2a", 0.1843, 0.0073, 0.2777], ["H", "2a", 0.0337, 0.1355, 0.7027], ["H", "2a", -0.0175, -0.0075, 0.2454], ["H", "2a", 0.0192, 0.0921, 0.0603], ["H", "2a", 0.1151, 0.2576, 0.6261], ["H", "2a", 0.0394, 0.9662, 0.4425], ["H", "2a", 0.1663, 0.3855, 0.3889], ["H", "2a", 0.2255, 0.1206, 0.4398], ["H", "2a", 0.5021, 0.0711, 0.677], ["H", "2a", 0.3499, 0.5493, 0.2008], ["H", "2a", 0.3686, 0.6624, 0.6453], ["H", "2a", 0.3595, 0.9016, 0.9619], ["Zn", "2a", 0.3457, 0.805, 0.2365], ["C", "2a", 0.0938, 0.8651, 0.7491], ["C", "2a", 0.1804, 0.295, 0.92], ["C", "2a", 0.2033, 0.1441, 0.0995], ["C", "2a", 0.2181, 0.0149, 0.4075], ["C", "2a", 0.3213, 0.248, 0.0359], ["C", "2a", 0.3129, 0.1119, 0.2144], ["C", "2a", 0.3365, 0.7856, 0.8003], ["C", "2a", 0.4553, 0.6826, 0.7353], ["C", "2a", 0.4479, 0.8186, 0.9143], ["C", "2a", 0.5261, 0.4378, 0.5409], ["O", "2a", 0.009, 0.8322, 0.6384], ["O", "2a", -0.0163, 0.9544, 0.8054], ["O", "2a", 0.0442, 0.7048, 0.3522], ["O", "2a", 0.0727, 0.7637, 0.0987], ["O", "2a", 0.312, 0.3677, 0.8509], ["O", "2a", 0.4203, 0.3499, 0.6055], ["O", "2a", 0.4327, 0.465, 0.4367], ["O", "2a", 0.4947, 0.6067, 0.2412]], "relaxed_in": "r²SCAN+rVV10", "starting_structure": "a measured one from the Crystallography Open Database"}, "values": {"gap_slope_with_pressure_meV_per_GPa": -93.6, "gap_slope_with_log_volume_eV": 2.71, "least_direct_gap_slope_with_log_volume_eV": 2.66, "hydrostatic_bulk_modulus_GPa": 28.9}, "ground_state": {"method": "r²SCAN+rVV10", "program": "dft", "energy_above_hull_meV_per_atom": 133, "band_gap_eV": 2.83, "magnetic_order": "none"}, "notes_on_the_results": {"notes": ["With 2% less and more volume (steps of 0.02 in ln V), and the shape and atoms relaxed, the pressure changes by +0.62 and −0.53 GPa, which is a bulk modulus of 28.9 GPa. Each 1% of volume changes a by 0.26%, b by 0.38% and c by 0.40%, and the angles too.", "The r²SCAN+rVV10 gap changes by −56 meV when squeezed and by +53 meV when stretched, so dE/d ln V is 2.71 eV and dE/dP is −93.6 meV per GPa.", "The least direct gap changes by −55 meV when squeezed and by +52 meV when stretched, so its dE/d ln V is 2.66 eV and its dE/dP is −91.9 meV per GPa."]}, "run_times": {"this_property": ["r²SCAN+rVV10 relaxation in a fixed cell, 9 runs (62 atoms, 84 k-points): from 66 s (2 steps) to 4.5 min (8 steps) on 16 vCPUs, summing to 20 min.", "r²SCAN+rVV10 single point with band energies, 3 runs (62 atoms, 20 k-points): from 31 s (bands at 30 k-points) to 62 s (bands at 75 k-points) on 16 vCPUs (Intel Xeon), summing to 2.2 min.", "Together these used 5.9 vCPU-hours."]}}